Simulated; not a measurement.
{"formula": "Ir2Si3", "space_group": "P6_3/mmc", "property": "relaxed structure and formation energy", "method": {"name": "r²SCAN", "program": "our DFT code", "known_error": "On alloys and other crystals with few anions or none in our tests, it missed measured formation enthalpies by 0.05 eV per atom and volumes by 1.5% on average. Its competing phases and elements may have used one too. Put on one zero, their energies agreed within 0.13 meV per atom in nine of ten, but about one magnetic run in fifty ended in another state."}, "notes": ["A learned potential took the relaxation's first steps, and DFT finished it. No distortion of lower symmetry was looked for, except any that an order of spins or orbitals brings, so the crystal may be unstable against one.", "The values with spin–orbit coupling rest on a further run, with no atom moved. All the others leave it out. In our tests on six compounds, our DFT code and VASP differed by 0.01 eV per atom on average in the coupling's effect on the formation energy.", "The hull is built from a list of measured and predicted phases of these elements, in the same method. Most of those were relaxed by a learned potential and then loosely by DFT, which in a few left the potential's cell as it was.", "In our tests the cohesive energies of 22 transition metals missed by 0.4 eV per atom on average, and a compound carries its elements' errors in proportion.", "The states at the Fermi level are averaged over about 0.1 eV.", "A label such as Si1 counts that element's sites, in the structure's order.", "The formation energy is relative to fcc Ir and diamond Si.", "Our list of phases has no other structure of this formula, so none was compared."], "values": {"formation_energy_eV_per_atom": -0.574, "energy_above_hull_meV_per_atom": 111, "cohesive_energy_eV_per_atom": 6.22, "band_gap_eV": 0.0, "states_at_fermi_level_per_eV_per_atom": 0.29, "unenhanced_sommerfeld_coefficient_mJ_per_K2_per_mol_of_atoms": 0.69, "density_g_per_cm3": 10.24, "volume_Å3_per_atom": 15.2, "magnetic_order": "none", "formation_energy_with_spin_orbit_eV_per_atom": -0.561, "band_gap_with_spin_orbit_eV": 0.0, "states_at_fermi_level_with_spin_orbit_per_eV_per_atom": 0.3, "dimensions_of_bonding": 3, "is_polar": false, "nearest_neighbours_Å": {"Ir–Si": 2.39}, "neighbours": {"Ir": "7 Si (3 at 2.39, 1 at 2.43 and 3 at 2.58 Å) and 1 Ir at 2.74 Å", "Si1": "6 Ir at 2.58 Å [distorted trigonal prism]", "Si2": "4 Ir (3 at 2.39 and 1 at 2.43 Å) and 3 Si at 2.62 Å"}, "lowest_mixture_of_other_formulas": [{"formula": "Ir3Si5", "space_group": "P2_1/c", "share_of_atoms": 0.533, "formation_energy_eV_per_atom": -0.666, "structure_is_from": "the Materials Project"}, {"formula": "Ir3Si4", "space_group": "Pnma", "share_of_atoms": 0.467, "formation_energy_eV_per_atom": -0.707, "structure_is_from": "the Materials Project"}], "energy_above_that_mixture_meV_per_atom": 111}, "structure": {"cell": {"a": 3.779, "c": 12.289}, "sites": [["Ir", "4f", "1/3", "2/3", 0.1385], ["Si", "2b", 0, 0, 0.25], ["Si", "4f", "1/3", "2/3", 0.5591]], "relaxed_in": "r²SCAN", "before_relaxation": {"source": "a calculated one from the Alexandria database", "space_group": "P6_3/mmc", "cell": {"a": 3.806, "c": 12.357}, "sites": [["Ir", "4f", "1/3", "2/3", 0.1387], ["Si", "2b", 0, 0, 0.25], ["Si", "4f", "1/3", "2/3", 0.5596]]}}, "notes_on_the_results": {"notes": ["No lower state came from starting with parallel spins."]}, "run_times": {"relaxation_and_ground_state": ["The learned potential PET-MAD, first guess at the structure, which DFT may not use (10 atoms): 9 s on 4 vCPUs (AMD EPYC).", "Our DFT code, r²SCAN single point, 5 runs (10 atoms): from 7 s (676 k-points) to 14 s (243 k-points, light settings) on 4 vCPUs, summing to 47 s.", "Our DFT code, r²SCAN relaxation (10 atoms, 300 k-points, 6 steps): 6 s on 4 vCPUs (Intel Xeon 6975P-C).", "Our DFT code, r²SCAN single point with band energies (10 atoms, 484 k-points, bands at 152 k-points): 28 s on 4 vCPUs (Intel Xeon Platinum 8488C).", "Our DFT code, r²SCAN single point with density of states (10 atoms, 192 k-points, 1,536-point k-mesh for the density of states): 10 s on 4 vCPUs (Intel Xeon 6975P-C).", "Our DFT code, r²SCAN+SOC single point with density of states (10 atoms, 192 k-points, 1,536-point k-mesh for the density of states): 17 s on 16 vCPUs (AMD EPYC).", "Together these used 11 vCPU-minutes."]}}